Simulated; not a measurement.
{"formula": "Bi5Sb2O12", "space_group": "C2/m", "property": "relaxed structure and formation energy", "method": {"name": "r²SCAN", "program": "dft", "known_error": "On oxides and halides in our tests, it missed measured formation enthalpies by 0.07 eV per atom and volumes by 1% on average. Its competing phases and elements may have used any of our builds. Put on one zero, their energies agreed within 0.13 meV per atom in nine of ten, but about one magnetic run in fifty ended in another state."}, "notes": ["A learned potential took the relaxation's first steps, and DFT finished it. No distortion of lower symmetry was looked for, except any that an order of spins or orbitals brings, so the crystal may be unstable against one.", "The values with spin–orbit coupling rest on a further run, with no atom moved. All the others leave it out. In our tests on four compounds of Pb, formation energies lay 0.12 eV per atom below measured enthalpies on average without the coupling, and 0.03 below with it.", "The hull is built from a list of measured and predicted phases of these elements, in the same method. Most of those were relaxed by a learned potential and then loosely by DFT, which in a few left the potential's cell as it was.", "Without spin–orbit coupling, which lowers free atoms of Tl, Pb, Bi and Po, the cohesive energy is too high.", "The states at the Fermi level are averaged over about 0.1 eV.", "A label such as Bi1 counts that element's sites, in the structure's order.", "The formation energy is relative to rhombohedral Bi, rhombohedral Sb and O₂ molecules.", "Our list of phases has no other structure of this formula, so none was compared."], "structure": {"cell": {"a": 13.301, "b": 6.184, "c": 7.687, "beta": 110.03}, "sites": [["Bi", "2a", 0, 0, 0], ["Bi", "4i", 0.2879, 0, 0.1509], ["Bi", "4i", 0.3085, 0, 0.6862], ["Sb", "4h", 0, 0.2459, 0.5], ["O", "4i", 0.0051, 0, 0.3261], ["O", "4i", 0.4969, 0, 0.6729], ["O", "8j", 0.1488, 0.241, 0.0982], ["O", "8j", 0.1602, 0.2626, 0.6071]], "relaxed_in": "r²SCAN", "before_relaxation": {"source": "a calculated one from the Alexandria database", "space_group": "C2/m", "cell": {"a": 13.171, "b": 6.257, "c": 7.693, "beta": 108.39}, "sites": [["Bi", "2a", 0, 0, 0], ["Bi", "4i", 0.2927, 0, 0.1466], ["Bi", "4i", 0.3068, 0, 0.6809], ["Sb", "4h", 0, 0.2452, 0.5], ["O", "4i", 0.0027, 0, 0.3209], ["O", "4i", 0.4974, 0, 0.676], ["O", "8j", 0.1512, 0.2444, 0.0867], ["O", "8j", 0.1623, 0.2654, 0.5947]]}}, "values": {"formation_energy_eV_per_atom": -1.29, "energy_above_hull_meV_per_atom": 128, "cohesive_energy_eV_per_atom": 3.95, "band_gap_eV": 0.0, "states_at_fermi_level_per_eV_per_atom": 0.08, "unenhanced_sommerfeld_coefficient_mJ_per_K2_per_mol_of_atoms": 0.19, "density_g_per_cm3": 8.28, "volume_Å3_per_atom": 15.63, "magnetic_order": "none", "formation_energy_with_spin_orbit_eV_per_atom": -1.169, "band_gap_with_spin_orbit_eV": 0.0, "states_at_fermi_level_with_spin_orbit_per_eV_per_atom": 0.15, "dimensions_of_bonding": 3, "is_polar": false, "nearest_neighbours_Å": {"Sb–O": 2.01, "Bi–O": 2.23}, "neighbours": {"Bi1": "6 O (4 at 2.38 and 2 at 2.48 Å) [BiO₆ octahedron, angles 77 to 103°]", "Bi2": "7 O (4 at 2.28 to 2.30 and 3 at 2.72 to 2.84 Å)", "Bi3": "7 O at 2.23 to 2.84 Å", "Sb": "6 O (2 at 2.01, 2 at 2.04 and 2 at 2.07 Å) [SbO₆ octahedron, angles 81 to 98°]", "O1": "2 Sb at 2.04 Å (96° apart) and 1 Bi at 2.48 Å", "O2": "2 Sb at 2.07 Å (99° apart) and 2 Bi at 2.54 and 2.72 Å", "O3": "4 Bi (3 at 2.23 to 2.38 and 1 at 2.84 Å)", "O4": "1 Sb at 2.01 Å and 3 Bi (1 at 2.28, 1 at 2.47 and 1 at 2.84 Å)"}, "shortest_distances_of_other_pairs_Å": {"Sb–Sb": 3.04, "Bi–Sb": 3.53, "Bi–Bi": 3.6}, "lowest_mixture_of_other_formulas": [{"formula": "Bi3SbO7", "space_group": "P-1", "share_of_atoms": 0.772, "formation_energy_eV_per_atom": -1.423, "structure_is_from": "the Materials Project"}, {"formula": "BiSbO4", "space_group": "C2/c", "share_of_atoms": 0.21, "formation_energy_eV_per_atom": -1.516, "structure_is_from": "the Materials Project"}, {"formula": "Bi", "share_of_atoms": 0.018}], "energy_above_that_mixture_meV_per_atom": 128}, "notes_on_the_results": {"notes": ["Through its 6 O, Bi1 shares edges with 2 Bi, and corners with 8 Bi (Bi–O–Bi 123 to 131°) and 4 Sb. Through its 7 O, Bi2 shares edges with 7 Bi and 2 Sb, and corners with 3 Bi. Through its 7 O, Bi3 shares edges with 6 Bi and 2 Sb, and corners with 3 Bi and 2 Sb. Through its 6 O, Sb shares edges with 4 Bi and 2 Sb, and corners with 4 Bi.", "No moments survive from a start with parallel spins."]}, "run_times": {"relaxation_and_ground_state": ["The learned potential PET-MAD, first guess at the structure, which DFT may not use (19 atoms): 13 s on 4 vCPUs (Intel Xeon).", "r²SCAN single point, 2 runs (19 atoms): 8 s (60 k-points, light settings) and 18 s (36 k-points, spin-polarised) on 4 vCPUs.", "r²SCAN single point, 2 runs (19 atoms): 8 s (60 k-points, spin-polarised, light settings) and 14 s (300 k-points) on 16 vCPUs (AMD EPYC).", "r²SCAN relaxation (19 atoms, 135 k-points, 7 steps): 20 s on 16 vCPUs (AMD EPYC).", "r²SCAN single point with band energies (19 atoms, 180 k-points, bands at 216 k-points): 17 s on 16 vCPUs (AMD EPYC).", "r²SCAN single point with density of states (19 atoms, 60 k-points, 480-point k-mesh for the density of states): 17 s on 16 vCPUs (AMD EPYC).", "r²SCAN+SOC single point with density of states (19 atoms, 60 k-points, 480-point k-mesh for the density of states): 60 s on 16 vCPUs (AMD EPYC).", "Together these used 39 vCPU-minutes."]}}